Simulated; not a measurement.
{"material": "amorphous Hf₅₁Ti₂₇Al₂₂ oxide", "family": "amorphous high-κ oxides", "design": {"base": "Hf", "second": "Al", "second_percent": 22, "third": "Ti", "third_percent": 27, "fourth": null, "fourth_percent": 0, "nitrogen": 0}, "nominal_atomic_percent": {"Al": 7.61, "Hf": 17.65, "O": 65.4, "Ti": 9.34}, "method": "One cell of this glass, which learned potentials quenched from the melt and DFT then relaxed. One cell's values scatter about the glass's. Springs kept the hot anions from pairing. So fast a quench leaves more disorder than a real glass has, and the composition may really crystallise or unmix. VASP then calculated the cells in r²SCAN+rVV10 at one k-point, without spin. A cell counts as relaxed if no force is over 0.15 eV/Å. A learned potential proposes how the ions follow a strain or a field, and directions in which it slides are pinned. That can leave one cell's modulus a fifth too high. The moduli are Voigt's averages, an upper bound. Neighbours are counted within 1.32 times the cation's usual distance to its three nearest anions, and their means are over the cations. The mean bond length averages each kind of bond's median. The formation energy is from the elements' crystals and molecules, whose runs had their own cutoff and k-meshes, with no correction. The electrons' responses are plain r²SCAN's. The spectrum is of independent electrons on a finer mesh, with the empty bands raised by HSE06's shift. Tauc's line is fitted where α is 30,000 to 200,000 per cm, and no gap is given where it ends well below the cells' lowest transitions. The index is at 633 nm, from ε∞ in a finite field, with that spectrum's dispersion.", "check_against_measurements": {"summary": "Against measurements on dense films and bulk glasses of oxides and oxynitrides, this method's mean error, and its root-mean-square error in a change, were: density 1% low and 5% (45 cases); Young's modulus 18% low and 21% (29 cases); index 1% high and 3% (34 cases); dielectric constant κ 3% low and 37% (76 cases); Tauc gap 13% low and 23% (31 cases, and 1 with no value). Over amorphous materials of all sorts, they were 1% high and 2% for 50 bond lengths, and 1% high and 13% for 53 coordination numbers. No formation energy or thermal conductivity was compared.", "properties": {"density": {"bar": "met", "least_change_taken_as_resolved": "12%"}, "Young's modulus": {"bar": "missed, with an error in a change of 21% (23% among films), against a bar of 11% and 64% for predicting no change", "least_change_taken_as_resolved": "26%"}, "refractive index": {"bar": "missed, with an error in a change of 4.1% among films, against a bar of 3.5% and 19% for predicting no change", "least_change_taken_as_resolved": "7%"}, "dielectric constant κ": {"bar": "missed, with an error in a change of 37% (45% among films), against a bar of 15% and 90% for predicting no change", "least_change_taken_as_resolved": "57%"}, "Tauc gap": {"bar": "missed, with an error in a change of 23%, against a bar of 9% and 39% for predicting no change", "least_change_taken_as_resolved": "26%"}, "mean bond length": {"bar": "missed, with an error in a change of 2.7% among films, against a bar of 2% and 22% for predicting no change", "least_change_taken_as_resolved": "4%"}, "mean coordination number": {"bar": "missed, with an error in a change of 13% (15% among films), against a bar of 10% and 69% for predicting no change", "least_change_taken_as_resolved": "17%"}}}, "atoms_in_the_cell": {"Al": 8, "Hf": 18, "O": 68, "Ti": 10}, "density_g_per_cm3": 7.027, "youngs_modulus_gpa": 170.409, "mean_coordination": 6.0, "mean_bond_length_angstrom": 2.029, "formation_energy_ev_per_atom": -3.498, "static_dielectric_constant": 17.772, "refractive_index": 2.133, "tauc_gap_ev": 4.21, "bulk_modulus_gpa": 160.587, "shear_modulus_gpa": 64.396, "electronic_dielectric_constant": 4.381, "hse06_gap_between_levels_at_gamma_ev": 4.24, "failures": [], "structure_from_the_learned_potential": {"cubic_cell_side_angstrom": 10.577, "positions_angstrom": {"Al": [[3.952, 6.28, 0.54], [3.086, 5.702, 8.423], [2.7, 5.312, 5.222], [9.769, 1.163, 9.603], [4.721, 8.301, 8.465], [4.775, 3.868, 10.125], [0.716, 6.745, 1.756], [6.294, 4.578, 2.379]], "Hf": [[10.569, 4.483, 4.359], [8.763, 3.097, 1.329], [9.754, 1.228, 4.201], [0.255, 7.845, 4.663], [10.278, 6.007, 7.515], [9.662, 8.724, 9.484], [3.268, 1.802, 8.569], [6.368, 0.451, 9.718], [1.558, 9.572, 7.495], [2.787, 2.271, 4.078], [6.364, 1.366, 2.901], [5.988, 8.888, 1.231], [1.407, 4.049, 10.297], [5.263, 6.785, 5.441], [8.798, 9.514, 2.033], [7.628, 3.219, 8.774], [3.669, 0.897, 1.119], [3.373, 7.97, 2.928]], "O": [[7.151, 7.562, 5.189], [8.441, 2.345, 5.273], [6.812, 2.967, 1.622], [0.108, 2.27, 0.297], [3.224, 2.657, 0.003], [9.219, 6.624, 9.216], [1.439, 2.917, 8.623], [9.567, 2.334, 8.169], [1.053, 9.324, 5.687], [1.983, 10.524, 0.402], [10.558, 10.432, 2.904], [1.953, 1.673, 2.337], [6.138, 4.799, 8.923], [0.644, 7.988, 8.371], [3.663, 9.293, 7.373], [3.883, 3.845, 8.247], [10.329, 6.192, 3.235], [9.529, 7.472, 6.286], [5.86, 7.263, 7.511], [1.872, 0.987, 7.348], [3.512, 6.024, 6.714], [3.248, 0.529, 4.935], [10.438, 10.422, 8.544], [8.451, 1.153, 2.522], [1.39, 8.141, 3.029], [1.905, 4.244, 3.906], [6.399, 9.815, 6.528], [4.579, 1.629, 7.048], [6.243, 6.023, 3.581], [8.539, 4.332, 10.276], [7.717, 9.571, 0.217], [5.932, 0.934, 4.874], [3.57, 3.618, 5.483], [7.72, 7.594, 1.913], [6.436, 3.444, 3.894], [4.053, 9.654, 2.048], [4.373, 1.993, 2.802], [6.749, 2.896, 6.833], [8.074, 5.11, 2.044], [9.99, 7.751, 0.859], [7.044, 6.743, 10.3], [5.814, 2.491, 9.577], [8.754, 10.485, 5.643], [4.509, 8.682, 4.731], [1.079, 6.164, 5.558], [3.836, 7.072, 9.361], [9.933, 10.368, 0.358], [3.203, 4.972, 10.168], [8.207, 1.757, 10.288], [7.444, 0.958, 8.1], [6.886, 9.825, 2.814], [0.232, 5.201, 0.835], [8.616, 5.202, 4.759], [2.474, 6.709, 1.441], [5.111, 4.843, 1.042], [3.677, 6.344, 4.173], [5.891, 4.947, 6.016], [1.31, 5.415, 8.647], [4.18, 0.47, 9.663], [8.342, 5.025, 7.574], [5.585, 9.101, 9.741], [0.771, 2.021, 5.143], [5.756, 0.597, 1.068], [9.085, 8.407, 3.827], [8.171, 8.659, 8.107], [9.942, 3.065, 3.077], [0.079, 4.131, 6.475], [4.863, 7.321, 1.633]], "Ti": [[0.731, 0.693, 1.347], [7.245, 0.991, 6.27], [4.878, 3.476, 6.763], [4.584, 10.242, 5.715], [8.597, 6.211, 0.516], [8.056, 8.788, 6.305], [7.163, 6.272, 8.512], [7.375, 3.983, 5.319], [7.987, 6.723, 3.59], [0.468, 2.446, 7.136]]}}, "structure_relaxed_by_dft": {"cubic_cell_side_angstrom": 10.568, "positions_angstrom": {"Al": [[3.949, 6.262, 0.537], [3.078, 5.692, 8.419], [2.689, 5.31, 5.217], [9.766, 1.174, 9.603], [4.701, 8.296, 8.464], [4.77, 3.855, 10.123], [0.716, 6.74, 1.762], [6.292, 4.561, 2.378]], "Hf": [[10.556, 4.477, 4.362], [8.772, 3.094, 1.328], [9.757, 1.218, 4.207], [0.252, 7.839, 4.656], [10.271, 6.027, 7.514], [9.633, 8.732, 9.492], [3.268, 1.797, 8.559], [6.37, 0.451, 9.707], [1.549, 9.562, 7.489], [2.792, 2.283, 4.06], [6.367, 1.353, 2.889], [5.994, 8.857, 1.206], [1.406, 4.044, 10.297], [5.246, 6.783, 5.44], [8.792, 9.512, 2.035], [7.621, 3.225, 8.767], [3.674, 0.882, 1.114], [3.378, 7.955, 2.918]], "O": [[7.135, 7.555, 5.179], [8.445, 2.35, 5.277], [6.82, 2.955, 1.628], [0.108, 2.28, 0.291], [3.216, 2.65, 10.568], [9.208, 6.627, 9.224], [1.438, 2.92, 8.616], [9.557, 2.355, 8.175], [1.044, 9.329, 5.679], [1.985, 10.493, 0.396], [10.56, 10.413, 2.909], [1.954, 1.681, 2.322], [6.12, 4.8, 8.911], [0.619, 7.975, 8.345], [3.648, 9.278, 7.371], [3.866, 3.836, 8.225], [10.322, 6.186, 3.236], [9.51, 7.467, 6.268], [5.844, 7.268, 7.504], [1.874, 0.981, 7.345], [3.502, 6.025, 6.71], [3.254, 0.546, 4.924], [10.426, 10.417, 8.546], [8.456, 1.14, 2.529], [1.398, 8.124, 3.022], [1.903, 4.251, 3.892], [6.384, 9.81, 6.522], [4.592, 1.623, 7.042], [6.235, 5.996, 3.592], [8.512, 4.336, 10.271], [7.741, 9.54, 0.198], [5.935, 0.933, 4.864], [3.563, 3.619, 5.479], [7.705, 7.579, 1.911], [6.422, 3.431, 3.898], [4.062, 9.639, 2.031], [4.375, 1.989, 2.792], [6.75, 2.902, 6.825], [8.073, 5.101, 2.054], [9.983, 7.756, 0.873], [7.026, 6.742, 10.292], [5.81, 2.491, 9.562], [8.75, 10.48, 5.636], [4.504, 8.677, 4.718], [1.076, 6.161, 5.562], [3.828, 7.063, 9.359], [9.929, 10.381, 0.361], [3.209, 4.956, 10.149], [8.197, 1.754, 10.279], [7.447, 0.96, 8.083], [6.88, 9.811, 2.8], [0.211, 5.199, 0.832], [8.619, 5.206, 4.77], [2.471, 6.686, 1.435], [5.108, 4.828, 1.046], [3.673, 6.334, 4.171], [5.89, 4.95, 6.028], [1.299, 5.413, 8.653], [4.186, 0.47, 9.657], [8.336, 5.029, 7.579], [5.584, 9.09, 9.727], [0.778, 2.033, 5.14], [5.768, 0.591, 1.06], [9.07, 8.399, 3.822], [8.164, 8.653, 8.095], [9.939, 3.06, 3.075], [0.076, 4.132, 6.476], [4.86, 7.299, 1.631]], "Ti": [[0.741, 0.68, 1.354], [7.24, 1.009, 6.259], [4.877, 3.473, 6.756], [4.581, 10.234, 5.708], [8.589, 6.204, 0.517], [8.042, 8.785, 6.292], [7.148, 6.271, 8.502], [7.364, 3.988, 5.309], [7.971, 6.715, 3.588], [0.467, 2.453, 7.132]]}}, "run_times": ["melt and quench on the learned potential PET-MAD-S 1.6 (with VASP's single points, to correct its pressure), 6 runs (99 to 104 atoms): 6,904 to 10,964 s each on 4 vCPUs (AMD EPYC).", "r²SCAN+rVV10 relaxation in VASP, 6 runs (99 to 104 atoms): 438 to 1,363 s each on 16 vCPUs (AMD EPYC, Intel Xeon).", "r²SCAN response to a field in VASP, 4 runs (101 to 104 atoms): 1,141 to 1,822 s each on 16 vCPUs (AMD EPYC, Intel Xeon).", "r²SCAN+rVV10 force constants in VASP, 4 runs (101 to 104 atoms): 779 to 1,535 s each on 16 vCPUs (AMD EPYC, Intel Xeon).", "r²SCAN+rVV10 elastic constants in VASP, 6 runs (99 to 104 atoms): 1,010 to 2,900 s each on 16 vCPUs (AMD EPYC, Intel Xeon).", "HSE06 levels in VASP, 4 runs (101 to 104 atoms): 211 to 303 s each on 16 vCPUs (AMD EPYC, Intel Xeon).", "r²SCAN optical spectrum in VASP, 4 runs (101 to 104 atoms): 585 to 1,391 s each on 16 vCPUs (AMD EPYC, Intel Xeon)."]}